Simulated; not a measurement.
{"formula": "NiGeAsO6", "space_group": "P-31c", "property": "band gap", "method": {"name": "HSE06, without phonons or spin–orbit coupling", "program": "dft", "known_error": "In our tests HSE06 and r²SCAN disagreed on which magnets are half-metals, as on Co₂MnSi and Co₂FeSi, and we have no test of one spin's gap against measurement."}, "notes": ["HSE06 exaggerates a metal's splitting of the spins, and can make a half-metal of one that really has no such gap, or no moments.", "The calculation keeps the crystal's symmetry, so it could miss a gap that needs orbitals or charges to order, or atoms to pair.", "The remaining notes are on the crystal's structure and ground state.", "r²SCAN+U can choose the wrong magnetic order, or give one to a crystal that really has none."], "caution": "The crystal's structure or ground state is in some doubt; see the notes after the results.", "values": {"band_gap_eV": 0.0, "gap_of_one_spin_eV": 5.13, "sizes_of_the_largest_moments_within_atomic_spheres_μB": {"Ni": 1.91, "O": 0.17}}, "structure": {"cell": {"a": 4.842, "c": 8.59}, "sites": [["Ni", "2b", 0, 0, 0], ["Ge", "2c", "1/3", "2/3", 0.25], ["As", "2d", "2/3", "1/3", 0.25], ["O", "12i", 0.0086, 0.3585, 0.6338]], "relaxed_in": "r²SCAN+U (U = 2.4 eV on Ni)", "starting_structure": "a calculated one from the Alexandria database"}, "ground_state": {"method": "r²SCAN+U", "program": "dft", "energy_above_hull_meV_per_atom": 121, "band_gap_eV": 0.0, "magnetic_order": "ferromagnetic"}, "notes_on_the_results": {"notes": ["It is a half-metal in HSE06: the majority spin has a gap of 5.13 eV, with the Fermi level about 0.7 eV above the gap's lower edge.", "In r²SCAN+U it is a half-metal too.", "The remaining notes are on the crystal's structure and ground state.", "The Ni ions lie on a symmetry axis and, by a rough count from the net moment, may have their d level partly filled. Uniform strains that split it led to no clearly lower state, but no run started from a Jahn–Teller distortion that alternates from ion to ion. So r²SCAN+U could have missed a gap that needs such a distortion, or an order of the orbitals or charges.", "The crystal comes out as a metal with its U, which suits insulators: a U favours moments, and an order of charges or orbitals that would open a gap can be missed."]}, "run_times": {"this_property": ["HSE06 single point with band energies, 2 runs (18 atoms, 144 k-points, bands at 10 k-points, spin-polarised): 8.8 to 11 min each on 16 vCPUs (AMD EPYC).", "PBEsol+U single point, 2 runs (18 atoms, 18 k-points, spin-polarised): 7 to 8 s each on 4 vCPUs (AMD EPYC).", "PBEsol+U search for the lowest filling of the orbitals (18 atoms, 18 k-points, spin-polarised, light settings): 17 s on 4 vCPUs (AMD EPYC).", "Together these used 5.2 vCPU-hours."]}}